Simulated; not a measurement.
{"formula": "Y6PtCu2", "space_group": "Immm", "property": "Bader charges", "method": {"name": "r²SCAN, with Bader's analysis of the density", "program": "our DFT code", "known_error": "In our tests on over 100 crystals, our DFT code's and VASP's mean charges of an element differed by 0.01 e in the median, and by about 0.3 e at most, in perchlorates, where our DFT code's match a calculation with all the electrons."}, "notes": ["Sites are numbered by element in the order of the structure's list, and are given only where an element's atoms differ by 0.05 e or more.", "A Bader charge is not an oxidation state: in a salt it's usually smaller, and in an alloy it also counts how the atoms share the space.", "Our own script averages the atoms' charges, and gives any maximum of the density on a bond between two like atoms of a non-metal or metalloid to those atoms.", "Electrons between the atoms, as in an electride, count as an atom's unless the density has a maximum there.", "The values leave out spin–orbit coupling."], "structure": {"cell": {"a": 9.656, "b": 9.616, "c": 9.615}, "sites": [["Y", "8l", 0, 0.3004, 0.3285], ["Y", "8m", 0.1836, 0, 0.255], ["Y", "8n", 0.1756, 0.2627, 0], ["Pt", "2a", 0, 0, 0], ["Pt", "2c", 0.5, 0.5, 0], ["Cu", "4e", 0.3539, 0, 0], ["Cu", "4j", 0.5, 0, 0.3809]], "relaxed_in": "r²SCAN", "starting_structure": "a calculated one from the Alexandria database"}, "values": {"mean_charges_e": {"Y": 1.11, "Pt": -3.1, "Cu": -1.78}, "charges_of_unlike_sites_e": {"Y1": 1.23, "Y2": 0.88, "Y3": 1.23, "Pt1": -2.98, "Pt2": -3.21}, "mean_basin_volumes_Å3": {"Y": 21.3, "Pt": 41.8, "Cu": 26.8}}, "ground_state": {"method": "r²SCAN", "program": "our DFT code", "energy_above_hull_meV_per_atom": 55, "magnetic_order": "none"}, "run_times": {"this_property": ["Our DFT code, r²SCAN single point with Bader charges (18 atoms, 192 k-points): 51 s on 16 vCPUs (Intel Xeon)."]}}